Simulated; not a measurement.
{"property": "core-level binding energies and their shifts (XPS)", "surface": "bare RuAl(110)", "species": "Si2H6 (disilane), after a reaction on the surface. It is split into 2 × SiH (bonded to the surface's Ru) and 4 × H (bonded to the surface's Ru). Within the adsorbate 4 Si–H and 1 Si–Si bonds opened.", "structure_from": "r²SCAN+rVV10 in our DFT code relaxed it, after a search with a learned potential. That search was for the whole adsorbate and met this product on the way, so other products may lie lower, and the barrier to it wasn't calculated. In that functional it lies at -7.01 eV from the clean slab and the free adsorbate.", "series": ["Core levels of the products of the adsorption of Si2H6 on bare silicides and aluminides, changing the compound"], "slab": "The slab was cut from the bulk crystal, with 4 atomic layers. The lowest 2 are held at the bulk's places. Here its cell has 32 Ru, 32 Al, 2 Si and 6 H in all, on 1.00 nm², which makes 1.00 of the added species per nm².", "definition": "A binding energy is the energy that takes one electron out of that atom's core shell, with the other electrons relaxed and the nuclei held, as in the main line of an X-ray photoelectron spectrum (XPS). It counts from the Fermi level. For a shift from a gas, the clean face's work function is added. A shift is this line less the other, so that a positive one is a higher binding energy. Its initial-state part is the change in the depth of the shell's Kohn–Sham level without a hole, and its final-state part is the rest, which is negative where the hole is better screened. Satellites, multiplets and vibrations are left out.", "method": "Plane-wave PAW DFT in VASP 6.6.1, in r²SCAN, RPBE and PBEsol, all on that one structure, with a cutoff of 450 eV, real-space projectors, Gaussian smearing of 0.15 eV, a Γ-centred 3×3 mesh, and the Coulomb kernel cut off across the vacuum. The PAW files are Ru, Al_GW, Si_GW and H. Each energy is the difference of two self-consistent total energies, with and without the hole (ΔSCF). The hole is spherical and has no spin, and the rest of the core is frozen. The runs have no spin. The electron goes to the Fermi level. Our own classical correction, for a charge and its mirror image with the calculated dipole, takes out the repulsion of the hole's periodic images. Charges are Bader's, from critic2, and count the hole's own. They're only a rough guide to a shift, since a hole makes its atom's basin swell, and the border between two atoms of one element moves easily. So a species' gain of Bader electrons overstates what the hole draws from the slab, most of all where its atom is bonded to the surface. A bond here is a distance within about 0.4 Å of the sum of two covalent radii. For H that is 0.3 Å, so a line's fragment may be named without an H that bridges to the surface.", "scale": "The calculation gives only differences, so each functional is made to match one measured line of each element, which no shift depends on: Si 2p3/2 at 107.1 eV in SiH4 gas (our estimate from the 107.3 eV that Ozaki et al., 2016 give for Si 2p, which we take for the doublet's centre); Ru 3d5/2 at 280 eV from the Fermi level in ruthenium (as given by the X-Ray Data Booklet); Al 2p3/2 at 72.7 eV from the Fermi level in aluminium (as given by Preobrajenski et al., 2021).", "known_errors": "Our lab check was on faces of metals, clean and with atoms or small molecules. r²SCAN missed 19 measured shifts of the substrate's own top atoms by 0.07 eV on average, or 20% of their mean size (RPBE by 0.06 eV and PBEsol by 0.06 eV), and by 0.1 at most, and had the right sign in 15 of the 15 of 0.2 eV or more. It missed 34 binding energies by 0.20 eV on average, or 0.05% (RPBE by 0.26 eV and PBEsol by 0.27 eV), and by 0.7 at most. In a change of those from one species or surface to another it missed by 0.29 eV, or 23% of the changes' mean size. That met our own marks. It had no case like this one, with such a species on this sort of substrate, so these values' errors may be larger. The scale of Ru and Al is set in a metallic crystal, and carries over to other materials less well. On such scales r²SCAN's binding energies of gases were off from measurements by -0.1 to +0.1 eV for Sn, -1.2 to -0.3 eV for Ti, -1.1 to -0.3 eV for Cr, +0.3 to +0.4 eV for Fe and +0.2 to +0.9 eV for Co (at most 0.3%), and no other element was tested. A distance between such a line and another element's has that error too, and shifts between like compounds should be surer. On the molecules by which we chose the PAW files, r²SCAN's shifts differed on average from those of all-electron PySCF, whose whole core relaxes, by 0.18 eV for Si (7%; 6 molecules; 0.11 eV in the final-state part alone), 0.34 eV for Ru (5%; 3 molecules; 0.07 eV in the final-state part alone) and 0.15 eV for Al (6%; 6 molecules; 0.09 eV in the final-state part alone). In tests on Al, Cu or Ru, a line moved by 0.02 eV on average and 0.07 at most with the holes twice as far apart, at the same coverage (6 holes, in PBEsol); by 0.01 eV on average and 0.02 at most with a finer k-mesh (6 holes, in PBEsol); by 0.04 eV on average and 0.14 at most with a cutoff of 600 eV and exact projectors (6 holes, in r²SCAN). At the top of a tall species the holes' distance moved one by 0.11 eV. No thicker slab of a metal was tested. No shift of a surface species from a free molecule was checked against measurements, and such a one also has the error of the face's vacuum level. The lines are for this coverage, and include the field of the species in the other cells. In three PBEsol tests outside metals, a quarter of the coverage moved a line by 0.14 to 0.37 eV, or 14 to 27% of the species' change to the vacuum level. A line also depends on its structure: bonds 0.02 Å shorter moved one molecule's Hf 4f by 0.22 eV.", "substrate": {"about": "Its own lines are of a hole in a supercell of 128 atoms of the bulk crystal, at the slab's calculated lattice. The scales' crystals have lattices of their own, so even a pure metal's line can differ a little from the one that sets its scale.", "binding_energy_eV": {"Ru 3d5/2": {"r²SCAN": 278.67, "RPBE": 278.71, "PBEsol": 278.68}, "Al 2p3/2": {"r²SCAN": 71.62, "RPBE": 71.71, "PBEsol": 71.67}}, "clean_face's_work_function_eV": {"r²SCAN": 4.75, "RPBE": 4.58, "PBEsol": 4.8}, "work_function_with_the_species_in_r²SCAN_eV": 4.63}, "lines": [{"line": "Si 2p3/2", "atom": "Si1", "which_is": "Si in SiH, bonded to H, and to 2 Ru of the surface", "atoms_like_it_with_itself": 2, "bond_lengths_ang": {"H": [1.5], "surface Ru": [2.27, 2.27]}, "height_over_the_clean_face's_outermost_heavy_atom_ang": 1.8, "binding_energy_eV": {"r²SCAN": 99.11, "RPBE": 99.19, "PBEsol": 99.3}, "shifts": [{"from": "free Si2H6's Si bonded to 3 H and Si", "eV": {"r²SCAN": -2.72, "RPBE": -2.8, "PBEsol": -2.52}, "initial-state_part_in_r²SCAN_eV": 0.79, "final-state_part_in_r²SCAN_eV": -3.51}], "in_r²SCAN": {"bader_charge_without_and_with_the_hole_e": [1.08, -0.06], "species'_gain_of_bader_electrons_with_the_hole": 1.79, "correction_for_the_hole's_images_already_included_eV": 0.0}}, {"line": "Ru 3d5/2", "atom": "Ru2", "which_is": "surface Ru bonded to H, 6 Al and 4 Ru, and to Si of the species", "atoms_like_it_with_itself": 4, "bond_lengths_ang": {"H": [1.76], "Al": [2.55, 2.58, 2.61, 2.61, 2.65, 2.66], "Ru": [2.96, 3.03, 3.04, 3.04], "species Si": [2.26]}, "height_over_the_clean_face's_outermost_heavy_atom_ang": 0.1, "binding_energy_eV": {"r²SCAN": 279.04, "RPBE": 279.07, "PBEsol": 279.01}, "shifts": [{"from": "the substrate's own line", "eV": {"r²SCAN": 0.38, "RPBE": 0.36, "PBEsol": 0.33}, "initial-state_part_in_r²SCAN_eV": 0.28, "final-state_part_in_r²SCAN_eV": 0.1}], "in_r²SCAN": {"bader_charge_without_and_with_the_hole_e": [-1.89, -1.74], "correction_for_the_hole's_images_already_included_eV": 0.0}}, {"line": "Ru 3d5/2", "atom": "Ru3", "which_is": "surface Ru bonded to H, 6 Al and 4 Ru", "atoms_like_it_with_itself": 4, "bond_lengths_ang": {"H": [1.88], "Al": [2.55, 2.56, 2.58, 2.59, 2.6, 2.6], "Ru": [2.95, 2.96, 2.98, 3.01]}, "height_over_the_clean_face's_outermost_heavy_atom_ang": 0.0, "binding_energy_eV": {"r²SCAN": 278.63, "RPBE": 278.67, "PBEsol": 278.64}, "shifts": [{"from": "the substrate's own line", "eV": {"r²SCAN": -0.04, "RPBE": -0.04, "PBEsol": -0.04}, "initial-state_part_in_r²SCAN_eV": 0.07, "final-state_part_in_r²SCAN_eV": -0.11}], "in_r²SCAN": {"bader_charge_without_and_with_the_hole_e": [-1.67, -1.52], "correction_for_the_hole's_images_already_included_eV": 0.0}}], "agreement_of_the_functionals": {"shifts_whose_sign_they_agree_on": 2, "shifts_whose_sign_they_disagree_on": 0, "other_shifts_within_0.1_eV_of_zero_in_one_or_more": 1, "their_mean_span": "0.11 eV, or 11% of the shifts' mean size"}, "clean_face's_top_atoms'_binding_energies_in_r²SCAN_eV": ["Ru bonded to 6 Al and 4 Ru, 0.0 Å deep: 278.53", "Ru bonded to 8 Al and 6 Ru, 2.1 Å deep: 278.81"], "structure": {"about": "In Å, with z along the outward normal. The atoms with lines are numbered, and the rest of the species and the slab's nearest atoms follow.", "cell_ang": [[11.907, 0.0, 0.0], [-5.954, 8.42, 0.0], [0.0, 0.0, 20.0]], "atoms": ["Si1 0.00 0.00 0.00", "Ru2 -1.52 -4.28 -1.68", "Ru3 1.48 4.18 -1.76", "H 0.01 0.13 1.49", "Si 0.00 -4.32 0.00", "H 0.00 -4.37 1.49", "H -2.95 -3.95 -0.71", "Ru -1.52 -0.03 -1.68", "Ru 1.52 -4.29 -1.68", "Ru 1.52 -0.04 -1.68", "Al -2.97 -6.36 -1.82", "Al 0.00 6.25 -1.78", "Al 0.00 2.09 -1.80", "Al -2.97 -2.15 -1.80", "Al 0.00 4.16 -3.89", "Al 2.96 4.15 -3.90", "Al 0.00 -6.41 -1.78", "Al 0.00 -2.16 -1.75", "Al 0.00 -4.27 -3.86", "Ru -1.47 4.17 -1.77", "Ru 1.49 6.26 -3.89", "Ru 1.48 2.04 -3.88", "Ru -1.48 -6.37 -3.88", "Ru -1.48 -2.16 -3.86", "H 2.97 0.27 -0.73", "H -2.97 0.29 -0.72", "H 2.97 -4.60 -0.71"]}, "run_times": ["the ground state of a slab in VASP, in PBEsol and then RPBE and then r²SCAN (72 atoms): 1,192 s on 16 vCPUs (AMD EPYC).", "a core hole of a slab in VASP, in PBEsol and then RPBE and then r²SCAN, 3 runs (72 atoms): 717 to 844 s each on 16 vCPUs (AMD EPYC)."]}